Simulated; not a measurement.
{"film": "Rh", "face": "Rh(111)", "precursor": "Rh(acac)3", "co_reactants": ["H2O2"], "abbreviations": {"Hacac": "acetylacetone (enol), C5H8O2", "acac": "acetylacetonate, C5H7O2"}, "about": "A calculated cycle of thermal atomic layer deposition (ALD), in growth on one face of the film itself, so it says nothing of nucleation on another material. Its values are calculated, and use a measurement only where they say so. The precursor and the process may never have been tried, and volatility wasn't calculated. * marks an adsorbed species, (g) a gas and (s) a solid. Formulas show which atoms are joined, and no multiple bonds.", "caveat": "In rev-vdW-DF2's tests of this slab with Cl, CO and an adatom, a finer k-mesh than the energies' moved an energy of adsorption by up to 0.01 eV (0.6%), a wider cell (where the site was the same) by 0.04 eV (2.1%), and more held layers by 0.06 eV (3.0%), where the percentages are of those energies' mean size. The clean slab has no moment in rev-vdW-DF2, but r²SCAN+rVV10 has a magnetic state that is 3 meV an atom lower, which isn't used.", "series": ["Thermal ALD on Rh(111) with H2O2, in which the metal's precursor changes", "Thermal ALD on Rh(111) from Rh(acac)3, in which the co-reactant changes", "Thermal ALD from Rh(acac)3 and H2O2, in which the film or its face changes"], "conditions": "Rh(acac)3 at 10 Pa for 2 s, then H2O2 at 100 Pa for 10 s, each followed by 5 s in vacuum.", "method": {"slab": "The slab was cut from the crystal at rev-vdW-DF2's lattice (a = 3.811 Å), and is 6.6 Å thick, with its lowest 50% of atoms held.", "dft": "Plane-wave PAW DFT in our DFT code. Each adsorbed fragment and each step was calculated alone on a slab about 11 to 14 Å wide. Learned potentials proposed poses and paths, and rev-vdW-DF2 gave the structures and the adsorbates' harmonic vibrations. r²SCAN+rVV10, optB88-vdW and RPBE are single points on those. optB88-vdW is close kin to rev-vdW-DF2, so their agreement shows little. RPBE has no dispersion, and can leave a molecule unbound on those structures, which acts as a false barrier to its landing, so its kinetics means little for bulky precursors. r²SCAN+rVV10 would make this slab a magnet, so for states with a moment it ran without spin, and rev-vdW-DF2's change with spin was added. ", "network": "The steps were listed by rule: the loss of each ligand, the scissions of small fragments, chosen transfers of H and of ligands, and the ways to volatile products. A step outside that list may be faster. A metal complex or silane that any of our cycles doses is taken only in the pose in which it lands, even where a step makes it on the face. Some have a form that is lower by 0.2 to about 2 eV, so such a step can be far too slow. A larger ligand breaks down only by the one or two routes that a rough search with the learned potential PET-MAD found easiest, and takes H in one order. That choice matters: for one Ru precursor, adding other cycles' carbon fragments cut the growth 7 to 600 times, and the precursor's own deposition thousands of times.", "rates": "Harmonic transition-state theory, on the adsorbates' own modes less a saddle's lowest, with those under 50 cm⁻¹ raised to that, and ideal gases with their full entropy. There's no tunnelling, and equivalent paths count once. Diffusion and a molecule's landing in its adsorbed state are assumed to have no barrier. An atom joins or leaves a solid, with no barrier, as a bare adatom. On a flat face a lone one usually lies well above the solid, so the last ligand may leave more easily at a real step or island. A metal atom can also do so with one of the face's O, as at a kink, and in a further run with one halogen. Either can give etching, which may or may not be real. Where DFT's layers of a compound film's own elements, or of Al or Zn, gather into islands, atoms also pass straight between those and the solids, which can speed etching as well as growth, though a step's values are a lone adatom's. Other atoms first have to leave theirs.", "simulation": "Our own mean-field rate equations, with 15 sites a nm² and nothing fitted to measurements, ran from the clean face for up to 100 cycles. Residues can go on building up for thousands, so even a growth that isn't marked as still changing may later fall, or stop. By-products never return, one with a metal, Si or B but no C or H leaves no faster than its vapour pressure in that functional allows (where it isn't also a reactant, and the calculated solids and 100 Pa of O2 can make it up; RPBE's is often many powers of ten above the others', and can give false etching), and the face keeps its structure. In a cycle, residues stay on top and block the face, and a solid that their chemical potentials favour is only noted. The precursor was also run by itself, on the steps that all its cycles on this face share, and once more with its metal's carbides, nitrides, oxides and phosphides free to grow and one atomic layer of the film within reach. Any carbon of its own can also become graphite, with no barrier, in a third such run, and in no other. In those three its own O, and its N except on a nitride, are crowded as its other fragments are. No other solid has a surface of its own, so the model can miss the growth of an oxide that ends a real window. The cycles ended sooner only where they repeated exactly, or were very slow to integrate. Any others are marked as still changing if their deposit varied by over 5% plus 0.005 atoms a nm² in the last 30, unless they swing. A swing's mean can depend on the time steps. Bare foreign adatoms that are under 1e-20 a site name no solid, unless the face also holds islands of them, or bare carbon chains.", "crowding": "A fragment's binding weakens as in DFT's layers of it, or of one with the same two or more atoms other than H, and steeply beyond the densest, which a small cell can make too sharp for a large ligand. Any other, and NH3, is raised by the layer's spreading pressure times its van der Waals footprint, and if it's volatile by at most its binding. Any attraction in DFT's layers is left out, unless single atoms gather into islands. A gas with a calculated vapour pressure counts as volatile above 1e-4 Pa, a sharp switch that can itself start or stop the growth. Only this cycle's own layers lend their curves, so another cycle on this face may crowd the same fragment differently. A molecule that may lie on top of the layer takes almost no room, so one that evaporates slowly can pile up past a layer. A metal complex's saddle is raised as its reactants are, and any other by the mean of its two sides. There are no hydrogen bonds between unlike species, so NH3 and H2O are hindered too much. In 5678 of our rev-vdW-DF2 calculations of a fragment or a saddle in a layer of another, made after this rule was chosen, the mean rise was 0.52 eV, and 0.80 eV by this rule, whose mean error was 0.50 eV (77% of the rises' mean size). 40% of those layers were of O, CO, Cl or F, and 75% on pure metals. A full layer can jam, since a step's products need their whole size in it, which can give a false lack of growth. Growth can be very sensitive to those sizes: making one residue 7% smaller cut one cycle's a hundredfold, and giving fragments that differ only in H their own sizes, in place of one, moved some onsets by over 200 K, in several functionals alike. The model also assumes that H crowds only H, that bare metal atoms crowd only each other, that a co-reactant's own O, N, halogen, Si, B, Al or Zn species crowd only each other (but for O beside a halide or oxide precursor), and that all the rest crowd each other. In DFT's layers those groups do crowd each other. The assumption stands in for a real layer's defects and for reactions on top of it, so the groups' amounts can add up to more than a real face holds. One further run has a single group. Where a layer was calculated in two cells, and its lone fragment binds more strongly in the wider one than in the narrower, that gain is left out, as is any smaller repulsion."}, "checks_against_measurements": ["This model missed our pass mark against published processes (70% of each outcome right, and temperatures within 50 K, better than guessing their median and 75% in order). So did an earlier version, whose cases guided its changes. It ran at its own doses, on flat faces, and is fitted to no case, but wasn't built blind to any. Growth counted, self-limited or not, at any temperature that the paper tried, unless one foreign solid stayed favoured. The figures are rev-vdW-DF2's. Its new cases are too few for a pass. Of 6 processes that grew the metal, it grew it in 3, but all of those are just old cases with one more dose. In 6 that grew an oxide or a nitride, it grew no metal, but nothing else either. For 7 precursors, its temperatures of decomposition were a mean 219 K from the published ones (42% of the absolute temperature; +162 K with its sign), or 120 K (23%; +40 K) if their carbon can become graphite, against 85 K for guessing their median. Many of the published ones are only upper bounds, and one is disputed. On the old cases, which are no test of the changes, it grew the metal in 19 of the 24 that did (RPBE in 4, and rev-vdW-DF2 in 2 if every adsorbate crowds every other), and wrongly in 3 of the 11 that didn't. It was off by 78 K (16%; +58 K) in 18 lowest reported temperatures of growth, against 47 K for guessing, and by 267 K (50%; +255 K) in 8 of decomposition, or 126 K (24%; +37 K) with graphite, against 86 K. Temperatures outside 50 to 650 °C count as those ends, and without graphite 9 of the 15 precursors didn't decompose below 650 °C. Most of the processes that grew the metal burn the ligands of Ru, Rh or Ir, and none confirms the model's growth from a chloride, or of a silicide or an aluminide.", "Against the tabulated enthalpies of 26 whole reactions of 12 precursors (halides, carbonyls and RuO₄), for each molecule of precursor, the mean absolute error was 1.57 eV (47% of the mean size) in rev-vdW-DF2, 1.59 (47%) in r²SCAN+rVV10, 1.94 (57%) in optB88-vdW and 1.76 (52%) in RPBE. Every one was too far uphill in every method, so the methods' spread doesn't show this error. VASP repeated three of them in all but RPBE, and was a further 0.05 to 0.36 eV uphill (2% to 13% of the error). In rev-vdW-DF2, 93 differences between them of over 0.3 eV (5.1 on average) were 15% off, and 95% had the right sign. So rev-vdW-DF2 missed our pass mark (0.5 eV and 15%). For 3 that burn two precursors' ligands, the mean absolute error was 5.53 eV (8.9% of the mean size) in rev-vdW-DF2, 4.46 (7.1%) in r²SCAN+rVV10, 5.67 (9.1%) in optB88-vdW and 4.88 (7.8%) in RPBE. So rev-vdW-DF2 missed our pass mark (the same).", "Against 15 barriers of small molecules on Ru, Rh, Ir and NiAl, derived from measurements (three are those of functionals that match molecular beams, one of them RPBE), the mean absolute error was 0.41 eV (46% of the mean size) in rev-vdW-DF2, 0.50 (55%) in r²SCAN+rVV10, 0.35 (39%) in optB88-vdW and 0.16 (18%) in RPBE. On average rev-vdW-DF2 put the 7 from the gas 0.56 eV (77%) too low, the 5 splittings on the surface 0.29 eV (31%) too low and the 3 recombinations 0.28 eV (22%) too high. In rev-vdW-DF2, 29 differences between them of over 0.2 eV (0.87 on average) were 58% off, and 86% had the right sign. So rev-vdW-DF2 missed our pass mark (0.2 eV and 25%, with differences under 50% off and 85% right in sign). RPBE met it. Trends between faces are barely tested. No measured case had a halogen, a precursor or a large ligand, or was on Mo or a silicide.", "Against 9 binding energies of H, O and small molecules on Ru, Rh and Ir, derived from measurements, the mean absolute error was 0.33 eV (29% of the mean size) in rev-vdW-DF2, 0.49 (43%) in r²SCAN+rVV10, 0.33 (29%) in optB88-vdW and 0.29 (25%) in RPBE. In rev-vdW-DF2, all of them were too strong. RPBE's error is mostly that of NH₃ and two alkanes, which it binds too weakly or not at all. In rev-vdW-DF2, 7 differences between them of over 0.2 eV (0.61 on average) were 25% off, and 100% had the right sign. So rev-vdW-DF2 missed our pass mark (0.2 eV and 25%, with differences under 50% off and 85% right in sign). Trends between faces are barely tested. No measured case had a halogen, a precursor or a large ligand, or was on Mo or a compound."], "this_network": {"fragments": 66, "steps": {"with a saddle": 122, "with no saddle on their lowest proposed path": 1, "with an estimated top": 7, "left out for want of a value": 2}, "layers": 11, "left_out": ["Rh(acac)3* + O* → Rh(acac)2* + CH3C(O)2CHC(CH3)O*", "CH2* + O* → CH* + OH*"]}, "how_steps_are_given": "Each functional's list is the reaction energy and the barrier (electronic, in eV), and log10 of the rate constant per second at 200, 300 and 400 °C. All are for the bare face, and count from reactants that lie apart, so crowding changes them. A rate is the constant times each reactant's coverage, and a landing's is for one site at its dose's pressure. The bonds and the prefactor are rev-vdW-DF2's, and the prefactor goes with the electronic barrier at 300 °C. The lists of fastest steps rank only scissions, chosen transfers and desorption, and not additions or most other reverse steps, which may be faster.", "cycle": {"simulation": "rev-vdW-DF2's at 300 °C", "outcome": "self-limited growth", "its last cycle's balance for each Rh atom, to two figures, without traces but with side reactions, which an endless supply of gas can make huge": "Rh(acac)3(g) + 100 H2O2(g) → Rh(s) + 13 CO2(g) + 1.6 CO(g) + 8.8 H2(g) + 40 O2(g) + 100 H2O(g)", "route": "One closed route along that cycle's net flows, for one unit of Rh. Others run beside it, so its net reaction needn't be the balance.", "net": {"reaction": "Rh(acac)3(g) + 69/2 H2O2(g) → Rh(s) + 15 CO2(g) + 45 H2O(g)", "electronic energy, and free energy at 200, 300 and 400 °C with each gas at 1 bar, in eV": {"rev-vdW-DF2": [-105.66, -122.6, -125.92, -129.17], "r²SCAN+rVV10": [-109.02, -125.95, -129.27, -132.52], "optB88-vdW": [-105.19, -122.12, -125.45, -128.69], "RPBE": [-109.83, -126.76, -130.09, -133.33]}, "agreement": "The functionals agree on the sign at 300 °C, where they differ by up to 4.64 eV, or 4% of its mean size.", "by_other_methods": {"about": "Enthalpy at 298 K, partly from measurement. The gases and the solid's free atoms are in each method, in Gaussians, with rev-vdW-DF2's vibrations. The atoms condense by their elements' measured enthalpies of sublimation (CRC Handbook, 2000), and a compound forms from its elements in rev-vdW-DF2. It has no spin–orbit coupling, whose lowering of a heavy atom would put deposition further downhill. No rate or simulation uses it. Against the tabulated enthalpies of 12 reductions of gaseous halides and oxides by H₂, the mean absolute error was 0.46 eV (20% of the mean size) in ωB97M-V, 0.55 (23%) in ωB97M(2) and 0.35 (15%) in CCSD(T). So ωB97M-V missed our pass mark (0.5 eV and 15%). On the 26 reactions by which the slabs' methods were checked, the mean absolute error was 0.72 eV (21% of the mean size) in ωB97M-V, 0.85 (25%) in ωB97M(2) and 0.32 (9.4%) in CCSD(T). On the 3 that burn ligands, the mean absolute error was 1.68 eV (2.7% of the mean size) in ωB97M-V, 1.68 (2.7%) in ωB97M(2) and 0.32 (2.1%) in CCSD(T) (on the 1 that gave a value). No scored case had Rh or Ir.", "enthalpy_at_25_°C_eV": {"ωB97M-V": -112.61, "ωB97M(2)": -114.2}}}, "doses": [{"dose": "Rh(acac)3", "sum": "Rh(acac)3(g) + 27/2 O* → Rh(s) + 6 CO2(g) + 15/2 H2O(g) + 6 CH* + 3 C*", "steps": [{"step": "Rh(acac)3(g) → Rh(acac)3*", "rev-vdW-DF2": [-2.44, 0.0, 3.6, 3.6, 3.5], "r²SCAN+rVV10": [-3.27, 0.0, 3.6, 3.6, 3.5], "optB88-vdW": [-2.52, 0.0, 3.6, 3.6, 3.5], "RPBE": [1.55, 1.55, -21.9, -19.1, -17.1]}, {"step": "Rh(acac)3* → Rh(CH3C(O)CHC(CH2)O)(acac)2* + H*", "rev-vdW-DF2": [-1.2, 0.39, 10.1, 10.6, 10.9], "r²SCAN+rVV10": [-1.55, 0.33, 10.7, 11.1, 11.4], "optB88-vdW": [-1.04, 0.5, 8.9, 9.6, 10.1], "RPBE": [0.23, 0.5, 8.9, 9.6, 10.1], "bonds_at_the_saddle": "C–H 1.39 Å", "log10_prefactor": 14.0}, {"step": "Rh(CH3C(O)CHC(CH2)O)(acac)2* → Rh(acac)2* + CH3C(O)CHC(CH2)O*", "rev-vdW-DF2": [-0.39, 0.96, 4.5, 6.2, 7.5], "r²SCAN+rVV10": [-0.4, 1.09, 3.1, 5.1, 6.5], "optB88-vdW": [-0.33, 0.92, 5.0, 6.6, 7.8], "RPBE": [-0.82, 0.56, 8.7, 9.8, 10.5], "bonds_at_the_saddle": "Rh–O 2.72 Å", "log10_prefactor": 14.7}, {"step": "Rh(acac)2* → Rh(CH3C(O)CHC(CH2)O)(acac)* + H*", "rev-vdW-DF2": [-0.42, 0.42, 10.5, 11.1, 11.5], "r²SCAN+rVV10": [-0.53, 0.39, 10.7, 11.3, 11.7], "optB88-vdW": [-0.36, 0.47, 9.9, 10.6, 11.1], "RPBE": [-0.28, 0.41, 10.6, 11.2, 11.6], "bonds_at_the_saddle": "C–H 1.41 Å", "log10_prefactor": 14.8}, {"step": "Rh(CH3C(O)CHC(CH2)O)(acac)* → Rh(acac)* + CH3C(O)CHC(CH2)O*", "note": "Its top is the highest of several saddles.", "rev-vdW-DF2": [0.93, 1.29, 0.2, 2.7, 4.3], "r²SCAN+rVV10": [1.1, 1.36, -0.5, 2.1, 3.8], "optB88-vdW": [0.89, 1.26, 0.6, 2.9, 4.6], "RPBE": [0.27, 1.07, 2.7, 4.7, 6.0], "bonds_at_the_saddle": "Rh–O 2.47 Å", "log10_prefactor": 14.0}, {"step": "Rh(acac)* → Rh(CH3C(O)CHC(CH2)O)* + H*", "rev-vdW-DF2": [-0.53, 0.35, 9.9, 10.3, 10.6], "r²SCAN+rVV10": [-0.7, 0.29, 10.5, 10.8, 11.0], "optB88-vdW": [-0.42, 0.46, 8.8, 9.4, 9.8], "RPBE": [-0.15, 0.61, 7.1, 8.0, 8.7], "bonds_at_the_saddle": "C–H 1.40 Å", "log10_prefactor": 13.4}, {"step": "Rh(CH3C(O)CHC(CH2)O)* → Rh* + CH3C(O)CHC(CH2)O*", "rev-vdW-DF2": [0.39, 0.71, 5.3, 6.6, 7.6], "r²SCAN+rVV10": [0.37, 0.68, 5.6, 6.9, 7.8], "optB88-vdW": [0.41, 0.71, 5.3, 6.6, 7.6], "RPBE": [0.4, 0.77, 4.7, 6.2, 7.2], "bonds_at_the_saddle": "Rh–O 2.38 Å", "log10_prefactor": 12.9}, {"step": "CH3C(O)CHC(CH2)O* → CH2C(O)CHC(CH2)O* + H*", "times": "3", "rev-vdW-DF2": [-0.4, 0.26, 10.7, 10.9, 11.1], "r²SCAN+rVV10": [-0.52, 0.2, 11.3, 11.4, 11.6], "optB88-vdW": [-0.29, 0.39, 9.3, 9.8, 10.2], "RPBE": [-0.12, 0.52, 7.9, 8.7, 9.2], "bonds_at_the_saddle": "C–H 1.44 Å", "log10_prefactor": 13.2}, {"step": "CH2C(O)CHC(CH2)O* → CH2C(O)CHC(CH)O* + H*", "times": "3", "rev-vdW-DF2": [0.54, 1.13, 3.2, 5.1, 6.4], "r²SCAN+rVV10": [0.63, 1.24, 2.0, 4.1, 5.5], "optB88-vdW": [0.62, 1.2, 2.4, 4.4, 5.8], "RPBE": [0.38, 0.99, 4.7, 6.3, 7.4], "bonds_at_the_saddle": "C–H 1.58 Å", "log10_prefactor": 15.0}, {"step": "CH2C(O)CHC(CH)O* → CH2C(O)CHCO* + CH*", "times": "3", "rev-vdW-DF2": [-0.68, 0.52, 7.8, 8.7, 9.4], "r²SCAN+rVV10": [-0.86, 0.52, 7.8, 8.7, 9.4], "optB88-vdW": [-0.59, 0.6, 7.0, 8.1, 8.8], "RPBE": [-0.45, 0.65, 6.4, 7.6, 8.4], "bonds_at_the_saddle": "C–C 1.82 Å", "log10_prefactor": 13.3}, {"step": "CH2C(O)CHCO* → CH2C(CH)O* + CO*", "times": "3", "rev-vdW-DF2": [-0.26, 0.82, 5.4, 6.9, 7.9], "r²SCAN+rVV10": [-0.28, 0.91, 4.4, 6.1, 7.3], "optB88-vdW": [-0.23, 0.81, 5.5, 7.0, 8.0], "RPBE": [-0.44, 0.6, 7.7, 8.8, 9.6], "bonds_at_the_saddle": "C–C 1.83 Å", "log10_prefactor": 14.1}, {"step": "CH2C(CH)O* → CH2C(C)O* + H*", "times": "3", "rev-vdW-DF2": [-0.1, 0.45, 10.3, 10.9, 11.4], "r²SCAN+rVV10": [-0.17, 0.56, 9.1, 10.0, 10.6], "optB88-vdW": [-0.02, 0.47, 10.1, 10.8, 11.3], "RPBE": [-0.04, 0.23, 12.6, 12.9, 13.1], "bonds_at_the_saddle": "C–H 1.55 Å", "log10_prefactor": 14.9}, {"step": "CH2C(C)O* → CH2CO* + C*", "times": "3", "rev-vdW-DF2": [-0.29, 0.55, 8.4, 9.3, 10.0], "r²SCAN+rVV10": [-0.39, 0.65, 7.3, 8.5, 9.3], "optB88-vdW": [-0.27, 0.54, 8.5, 9.4, 10.1], "RPBE": [-0.27, 0.39, 10.1, 10.8, 11.2], "bonds_at_the_saddle": "C–C 1.99 Å", "log10_prefactor": 14.2}, {"step": "CH2CO* → CHCO* + H*", "times": "3", "rev-vdW-DF2": [-0.17, 0.5, 9.6, 10.3, 10.8], "r²SCAN+rVV10": [-0.14, 0.56, 8.9, 9.7, 10.3], "optB88-vdW": [-0.12, 0.55, 9.0, 9.8, 10.4], "RPBE": [-0.26, 0.4, 10.6, 11.2, 11.6], "bonds_at_the_saddle": "C–H 1.54 Å", "log10_prefactor": 14.7}, {"step": "CHCO* → CO* + CH*", "times": "3", "rev-vdW-DF2": [-1.19, 0.24, 11.0, 11.4, 11.7], "r²SCAN+rVV10": [-1.33, 0.2, 11.4, 11.8, 12.0], "optB88-vdW": [-1.13, 0.32, 10.1, 10.7, 11.0], "RPBE": [-1.11, 0.31, 10.2, 10.8, 11.1], "bonds_at_the_saddle": "C–C 1.59 Å", "log10_prefactor": 13.5}, {"step": "Rh* → Rh(s)", "reaction_energy_eV": {"rev-vdW-DF2": -1.55, "r²SCAN+rVV10": -1.62, "optB88-vdW": -1.47, "RPBE": -1.36}}, {"step": "CO* + O* → CO2*", "times": "6", "rev-vdW-DF2": [0.95, 1.43, -2.1, 0.6, 2.5], "r²SCAN+rVV10": [1.12, 1.54, -3.2, -0.3, 1.7], "optB88-vdW": [0.86, 1.39, -1.6, 1.0, 2.9], "RPBE": [0.38, 1.36, -1.2, 1.3, 3.1], "bonds_at_the_saddle": "O–C 1.78 Å", "log10_prefactor": 13.2}, {"step": "CO2* → CO2(g)", "times": "6", "rev-vdW-DF2": [0.17, 0.17, 12.3, 12.4, 12.5], "r²SCAN+rVV10": [0.27, 0.27, 11.3, 11.6, 11.8], "optB88-vdW": [0.23, 0.23, 11.7, 11.9, 12.1], "RPBE": [-0.11, 0.0, 13.0, 13.1, 13.1], "log10_prefactor": 14.0}, {"step": "H* + O* → OH*", "times": "15", "rev-vdW-DF2": [0.29, 1.29, 0.6, 2.9, 4.5], "r²SCAN+rVV10": [0.29, 1.4, -0.6, 1.9, 3.7], "optB88-vdW": [0.25, 1.3, 0.4, 2.8, 4.4], "RPBE": [0.3, 1.27, 0.8, 3.1, 4.7], "bonds_at_the_saddle": "O–H 1.36 Å", "log10_prefactor": 14.2}, {"step": "2 OH* → H2O* + O*", "times": "15/2", "rev-vdW-DF2": [-0.26, 0.11, 12.1, 12.2, 12.2], "r²SCAN+rVV10": [-0.11, 0.26, 10.5, 10.9, 11.1], "optB88-vdW": [-0.26, 0.11, 12.1, 12.2, 12.2], "RPBE": [-0.53, 0.0, 13.0, 13.1, 13.1], "bonds_at_the_saddle": "O–H 1.32 Å, H–O 1.14 Å", "log10_prefactor": 13.2}, {"step": "H2O* → H2O(g)", "times": "15/2", "rev-vdW-DF2": [0.5, 0.5, 10.1, 10.8, 11.3], "r²SCAN+rVV10": [0.64, 0.64, 8.6, 9.6, 10.2], "optB88-vdW": [0.51, 0.51, 10.0, 10.7, 11.2], "RPBE": [0.08, 0.08, 13.0, 13.1, 13.1], "log10_prefactor": 15.2}]}, {"dose": "H2O2", "sum": "69/2 H2O2(g) + 6 CH* + 3 C* → 9 CO2(g) + 75/2 H2O(g) + 27/2 O*", "steps": [{"step": "H2O2(g) → H2O2*", "times": "69/2", "rev-vdW-DF2": [-0.63, 0.0, 5.1, 5.1, 5.1], "r²SCAN+rVV10": [-0.79, 0.0, 5.1, 5.1, 5.1], "optB88-vdW": [-0.66, 0.0, 5.1, 5.1, 5.1], "RPBE": [-0.07, 0.0, 3.1, 3.1, 3.2]}, {"step": "H2O2* → 2 OH*", "times": "69/2", "rev-vdW-DF2": [-2.84, 0.04, 12.0, 12.1, 12.1], "r²SCAN+rVV10": [-3.21, 0.04, 12.0, 12.0, 12.1], "optB88-vdW": [-2.83, 0.03, 12.0, 12.1, 12.1], "RPBE": [-2.35, 0.1, 11.3, 11.5, 11.6], "bonds_at_the_saddle": "O–O 1.52 Å", "log10_prefactor": 12.4}, {"step": "2 OH* → H2O* + O*", "times": "75/2", "values": "as above"}, {"step": "H2O* → H2O(g)", "times": "75/2", "values": "as above"}, {"step": "CH* + O* → HCO*", "times": "6", "rev-vdW-DF2": [0.4, 1.68, -4.6, -1.5, 0.7], "r²SCAN+rVV10": [0.52, 1.84, -6.3, -2.9, -0.4], "optB88-vdW": [0.36, 1.69, -4.6, -1.5, 0.7], "RPBE": [0.28, 1.66, -4.4, -1.3, 0.9], "bonds_at_the_saddle": "C–O 1.81 Å", "log10_prefactor": 13.3}, {"step": "HCO* → CO* + H*", "times": "6", "rev-vdW-DF2": [-1.08, 0.34, 10.3, 10.8, 11.2], "r²SCAN+rVV10": [-1.15, 0.31, 10.7, 11.2, 11.5], "optB88-vdW": [-1.01, 0.39, 9.8, 10.4, 10.9], "RPBE": [-1.15, 0.35, 10.2, 10.8, 11.2], "bonds_at_the_saddle": "C–H 1.19 Å", "log10_prefactor": 13.9}, {"step": "C* + O* → CO*", "times": "3", "rev-vdW-DF2": [-0.96, 1.84, -6.1, -2.7, -0.3], "r²SCAN+rVV10": [-0.79, 2.03, -8.2, -4.4, -1.8], "optB88-vdW": [-1.0, 1.84, -6.1, -2.7, -0.3], "RPBE": [-1.24, 1.8, -5.7, -2.4, 0.0], "bonds_at_the_saddle": "C–O 1.86 Å", "log10_prefactor": 13.5}, {"step": "CO* + O* → CO2*", "times": "9", "values": "as above"}, {"step": "CO2* → CO2(g)", "times": "9", "values": "as above"}, {"step": "H* + O* → OH*", "times": "6", "values": "as above"}]}]}, "competing_reactions": {"fastest_steps_of_each_reactant_and_ligand": {"Rh(acac)3*": [{"step": "Rh(acac)3* → Rh(CH3C(O)CHC(CH2)O)(acac)2* + H*", "values": "as above"}, {"step": "Rh(acac)3* → Rh(acac)2* + acac*", "note": "Its top isn't a converged saddle, but is held where a learned potential's was.", "rev-vdW-DF2": [-1.3, 0.82, 5.0, 6.5, 7.5], "r²SCAN+rVV10": [-1.54, 0.94, 3.7, 5.4, 6.6], "optB88-vdW": [-1.12, 0.77, 5.5, 6.9, 7.9], "RPBE": [-0.33, 0.83, 4.8, 6.4, 7.4], "log10_prefactor": 13.7}, {"step": "Rh(acac)3* + O* → Rh(CH3C(O)CHC(CH2)O)(acac)2* + OH*", "rev-vdW-DF2": [-0.91, 1.03, 3.2, 4.9, 6.2], "r²SCAN+rVV10": [-1.26, 1.04, 3.1, 4.8, 6.1], "optB88-vdW": [-0.79, 1.04, 3.2, 4.9, 6.1], "RPBE": [0.53, 0.99, 3.7, 5.3, 6.5], "bonds_at_the_saddle": "C–H 1.39 Å, H–O 1.19 Å", "log10_prefactor": 14.0}, {"step": "Rh(acac)3* → Rh(acac)3(g)", "rev-vdW-DF2": [2.44, 2.44, -4.0, 0.6, 3.9], "r²SCAN+rVV10": [3.27, 3.27, -12.9, -6.7, -2.4], "optB88-vdW": [2.52, 2.52, -4.8, 0.0, 3.3], "RPBE": [-1.55, 0.0, 13.0, 13.1, 13.1], "log10_prefactor": 22.1}], "H2O2*": [{"step": "acac* + H2O2* → Hacac* + OOH*", "note": "Its top isn't a converged saddle, but is held where a learned potential's was.", "rev-vdW-DF2": [-0.15, 0.0, 13.0, 12.9, 12.8], "r²SCAN+rVV10": [-0.07, 0.0, 12.8, 12.7, 12.6], "optB88-vdW": [-0.13, 0.0, 13.0, 13.1, 13.0], "RPBE": [-0.04, 0.06, 12.1, 12.1, 12.1], "log10_prefactor": 12.9}, {"step": "H2O2* → 2 OH*", "values": "as above"}, {"step": "H2O2* → H2O2(g)", "rev-vdW-DF2": [0.63, 0.63, 9.1, 10.2, 10.9], "r²SCAN+rVV10": [0.79, 0.79, 7.4, 8.8, 9.7], "optB88-vdW": [0.66, 0.66, 8.9, 9.9, 10.7], "RPBE": [0.07, 0.07, 13.0, 13.1, 13.1], "log10_prefactor": 15.7}], "acac*": [{"step": "acac* + H2O2* → Hacac* + OOH*", "values": "as above"}, {"step": "acac* → CH3C(O)CHC(CH2)O* + H*", "rev-vdW-DF2": [-0.29, 0.39, 10.5, 11.1, 11.4], "r²SCAN+rVV10": [-0.41, 0.32, 11.2, 11.6, 11.9], "optB88-vdW": [-0.25, 0.46, 9.8, 10.4, 10.9], "RPBE": [-0.26, 0.43, 10.1, 10.7, 11.2], "bonds_at_the_saddle": "C–H 1.42 Å", "log10_prefactor": 14.5}, {"step": "acac* + O* → CH3C(O)CHC(CH2)O* + OH*", "rev-vdW-DF2": [0.0, 1.11, 3.2, 5.0, 6.3], "r²SCAN+rVV10": [-0.12, 1.1, 3.3, 5.1, 6.4], "optB88-vdW": [0.01, 1.17, 2.5, 4.4, 5.8], "RPBE": [0.04, 1.17, 2.6, 4.5, 5.9], "bonds_at_the_saddle": "C–H 1.43 Å, H–O 1.35 Å", "log10_prefactor": 14.8}]}, "the_precursor_alone": {"about": "One dose and purge of the precursor on the clean face at 400 °C, in rev-vdW-DF2's simulation.", "gases_given_off_less_taken_up_per_nm2": {"H2(g)": 6.1, "CO(g)": 3.5, "Rh(acac)3(g)": -0.58}, "left_on_each_nm2": {"C*": 4.0, "C2*": 0.59}, "one_of_its_routes": "Rh(acac)3(g) → Rh(s) + 6 CO(g) + 21/2 H2(g) + 9 C*", "steps": [{"step": "Rh(acac)3(g) → Rh(acac)3*", "values": "as above"}, {"step": "Rh(acac)3* → Rh(CH3C(O)CHC(CH2)O)(acac)2* + H*", "values": "as above"}, {"step": "Rh(CH3C(O)CHC(CH2)O)(acac)2* → Rh(acac)2* + CH3C(O)CHC(CH2)O*", "values": "as above"}, {"step": "Rh(acac)2* → Rh(CH3C(O)CHC(CH2)O)(acac)* + H*", "values": "as above"}, {"step": "Rh(CH3C(O)CHC(CH2)O)(acac)* → Rh(acac)* + CH3C(O)CHC(CH2)O*", "values": "as above"}, {"step": "Rh(acac)* → Rh(CH3C(O)CHC(CH2)O)* + H*", "values": "as above"}, {"step": "Rh(CH3C(O)CHC(CH2)O)* → Rh* + CH3C(O)CHC(CH2)O*", "values": "as above"}, {"step": "CH3C(O)CHC(CH2)O* → CH2C(O)CHC(CH2)O* + H*", "times": "3", "values": "as above"}, {"step": "CH2C(O)CHC(CH2)O* → CH2C(O)CHC(CH)O* + H*", "times": "3", "values": "as above"}, {"step": "CH2C(O)CHC(CH)O* → CH2C(O)CHCO* + CH*", "times": "3", "values": "as above"}, {"step": "CH2C(O)CHCO* → CH2C(CH)O* + CO*", "times": "3", "values": "as above"}, {"step": "CH2C(CH)O* → CH2C(C)O* + H*", "times": "3", "values": "as above"}, {"step": "CH2C(C)O* → CH2CO* + C*", "times": "3", "values": "as above"}, {"step": "CH2CO* → CHCO* + H*", "times": "3", "values": "as above"}, {"step": "CHCO* → CO* + CH*", "times": "3", "values": "as above"}, {"step": "CO* → CO(g)", "times": "6", "rev-vdW-DF2": [2.1, 2.1, -5.7, -1.9, 0.7], "r²SCAN+rVV10": [2.3, 2.3, -7.8, -3.7, -0.8], "optB88-vdW": [2.0, 2.0, -4.6, -1.0, 1.5], "RPBE": [1.58, 1.58, -0.2, 2.7, 4.6], "log10_prefactor": 16.6}, {"step": "CH* → C* + H*", "times": "6", "rev-vdW-DF2": [0.28, 1.03, 3.5, 5.2, 6.4], "r²SCAN+rVV10": [0.17, 0.98, 3.9, 5.6, 6.8], "optB88-vdW": [0.35, 1.09, 2.8, 4.6, 5.9], "RPBE": [0.37, 1.1, 2.7, 4.5, 5.9], "bonds_at_the_saddle": "C–H 1.61 Å", "log10_prefactor": 14.2}, {"step": "2 H* → H2*, with no saddle by assumption", "times": "21/2", "note": "Many starts of H2* fell apart as they relaxed on the learned potential PET-MAD, so the simulation lets it split and rejoin with no saddle, beside any path that has one. DFT didn't test that.", "reaction_energy_eV": {"rev-vdW-DF2": 0.57, "r²SCAN+rVV10": 0.62, "optB88-vdW": 0.53, "RPBE": 0.53}}, {"step": "H2* → H2(g)", "times": "21/2", "rev-vdW-DF2": [0.47, 0.47, 9.4, 10.2, 10.7], "r²SCAN+rVV10": [0.65, 0.65, 7.4, 8.6, 9.3], "optB88-vdW": [0.39, 0.39, 10.3, 10.9, 11.3], "RPBE": [0.22, 0.22, 12.0, 12.3, 12.6], "log10_prefactor": 14.3}, {"step": "Rh* → Rh(s)", "values": "as above"}]}, "by_thermodynamics": {"about": "Each reactant's most favourable overall reaction by itself or with the film, whatever its rate, among the calculated solids and this network's gases, by rev-vdW-DF2's free energy at 300 °C.", "Rh(acac)3": {"reaction": "Rh(acac)3(g) → Rh(s) + 27/4 C(s) + 3 CO2(g) + 21/4 CH4(g)", "electronic energy, and free energy at 200, 300 and 400 °C with each gas at 1 bar, in eV": {"rev-vdW-DF2": [-4.12, -9.22, -10.18, -11.11], "r²SCAN+rVV10": [-3.84, -8.94, -9.89, -10.83], "optB88-vdW": [-4.01, -9.11, -10.07, -11.0], "RPBE": [-4.95, -10.05, -11.01, -11.94]}, "agreement": "The functionals agree on the sign at 300 °C, where they differ by up to 1.12 eV, or 11% of its mean size."}, "H2O2": {"reaction": "1/2 Rh(s) + H2O2(g) → 1/2 RhO2(s) + H2O(g)", "electronic energy, and free energy at 200, 300 and 400 °C with each gas at 1 bar, in eV": {"rev-vdW-DF2": [-2.43, -2.3, -2.27, -2.24], "r²SCAN+rVV10": [-2.66, -2.53, -2.5, -2.47], "optB88-vdW": [-2.54, -2.41, -2.38, -2.35], "RPBE": [-2.05, -1.92, -1.89, -1.86]}, "agreement": "The functionals agree on the sign at 300 °C, where they differ by up to 0.61 eV, or 27% of its mean size."}}, "decomposition_in_the_gas": {"method": "Single points in Gaussian bases in our DFT code, on PBE0-D3(BJ) structures, for the single steps that a search with the learned potential OrbMol-v2 found likeliest. Saddles have transition-state theory's rates, and bonds that break without one a ceiling, from rejoining at every collision. The rates are for 10 Pa of the vapour in 100 Pa of N2, and are forward ones alone, so less is lost where the products rejoin. Surfaces, chains and routes of several steps aren't counted, and can be far faster. Against 5 measured rates of silanes' and aluminium alkyls' eliminations at high pressure, the rates were off by a mean factor of 18.1 in ωB97M-V, 19.8 in PBE0-D3(BJ) and 86.0 in r²SCAN-D4. As free-energy barriers, in ωB97M-V, 8 differences between them of over 0.2 eV (0.68 on average) were 29% off, and 100% had the right sign. So ωB97M-V missed our pass mark (tenfold, with differences under 50% off and 85% right in sign). No transition metal's rate was checked, nor the slowing at low pressure. These rates aren't in the simulation.", "Rh(acac)3": {"fastest_at_400_°C": "Rh(acac)3 → Rh(acac)2 + acac", "log10 of a ceiling on the calculated channels' forward rate per second at 200, 300 and 400 °C": {"ωB97M-V": [-8.3, -3.0, 0.8], "PBE0-D3(BJ)": [-8.3, -2.9, 0.8], "r²SCAN-D4": [-11.1, -5.8, -1.7], "ωB97M(2)": [-11.8, -5.9, -1.7]}}, "H2O2": {"fastest_at_400_°C": "H2O2 → 2 OH", "doubts": ["The total lacks H2O2 → H2 + O2, which has no rate but may be faster."], "log10 of a ceiling on the calculated channels' forward rate per second at 200, 300 and 400 °C": {"ωB97M-V": [-11.9, -8.1, -5.5], "PBE0-D3(BJ)": [-11.1, -7.5, -4.9], "r²SCAN-D4": [-10.5, -7.0, -4.5], "ωB97M(2)": [-12.1, -8.3, -5.6], "CCSD(T)": [-11.5, -7.8, -5.2]}}}}, "simulated_growth": {"about": "Simulated every 25 °C. Growth is the metal's atoms a nm² in the last cycle, and counts from 0.15. It's unlimited, as in chemical vapour deposition, if it's over 30 or if a dose of the precursor by itself still deposits over a quarter as much after 200 to 1,900 s of it, on the shared steps, which lack any traps or routes that this cycle's add. That deposit may then still be changing, by tenfold or more. What one reactant deposits otherwise is named at about that share, and etching is a net loss of the metal. Such rates assume an endless supply of gas. Self-limited growth needn't be saturated, since the cycle may clear the residues that stop a reactant by itself. A window is where growth is self-limited, the metal's share of the deposit is within 9 at.% of the film's, the precursor doesn't go on depositing with its residues, and no foreign solid is named. One is named only if it's favoured at the end of every dose (in unlimited growth, of the precursor's), among the elements and the incomplete set of compounds, nearly all binary, that were calculated. The face also has to hold over one atom a nm² of each of its foreign elements, even if only in whole ligands, so a solid may be favoured within a window too. Of several, the one that gains most for each of its atoms is named, though another may be more stable. All four functionals put every checked deposition from a halide, a carbonyl or RuO4 too far uphill, by about half of its enthalpy's mean size, so a lack of growth, or etching, may be false even where they agree.", "doubt": "The precursor's carbon has no sink in the model's main runs, so any that stays shuts the face, and limits the growth by assumption. A lack of deposition by the precursor alone, or a window's upper end, is therefore no sign that it's stable. In the other limit, if its carbon can also become graphite with no barrier, which may be too easy, the precursor alone first goes on depositing at 225 °C in rev-vdW-DF2. Only bare C atoms and chains become graphite, so any other fragments can jam the face, and delay that by over 100 K. Whether rev-vdW-DF2 has a window rests on which adsorbates are assumed to crowd each other.", "rev-vdW-DF2": {"outcomes": {"50 to 125 °C": "no growth of Rh, with solid C favoured", "150 to 175 °C": "self-limited growth, with solid C favoured", "200 to 650 °C": "self-limited growth"}, "°C": [100, 150, 200, 250, 300, 350, 400], "Rh in a cycle": [0, 0.24, 0.82, 0.82, 0.76, 0.74, 0.83], "Rh from the precursor alone, with no sink for its carbon": [0, 0, 0, 0, 0, 0, 0], "Rh from the precursor alone, if its residues can form solids, and its carbon graphite, with no barrier": [0, 0, 0.063, 1.3, 15, 120, 770], "C left in broken ligands by its first dose": [8.2, 8.8, 8.0, 7.2, 6.6, 5.9, 5.2], "at_125_°C_where_the_cycles_give_no_growth": {"left_on_each_nm2": {"O*": 8.6, "RhO(acac)*": 1.9, "CH*": 0.12}, "most_limiting_step": "Rh(acac)* → Rh(CH3C(O)CHC(CH2)O)* + H*, in the dose and purge of Rh(acac)3. Its barrier on the bare face is 0.35 eV. Made ten times faster both ways, it raises the growth a few cycles later from 0.00021 to 0.002, the most of 1 tried that pile up no residue. Over the last 20 of 200 more cycles the mean growth is 0.002 with that haste, and 0.00029 without."}}, "r²SCAN+rVV10": {"outcomes": {"50 to 175 °C": "no growth of Rh, with solid C favoured", "200 to 225 °C": "self-limited growth, with solid C favoured", "250 to 650 °C": "self-limited growth"}, "°C": [100, 150, 200, 250, 300, 350, 400], "Rh in a cycle": [0, 0.015, 0.31, 0.8, 0.88, 0.88, 0.96], "Rh from the precursor alone, with no sink for its carbon": [0, 0.0091, 0, 0, 0, 0, 0], "Rh from the precursor alone, if its residues can form solids, and its carbon graphite, with no barrier": [0, 0.02, 0.038, 0.66, 7.9, 73, 460], "C left in broken ligands by its first dose": [8.3, 8.5, 11, 7.8, 7.9, 7.7, 7.3], "at_175_°C_where_the_cycles_give_no_growth": {"left_on_each_nm2": {"O*": 7.8, "CH*": 6.7, "C*": 0.5, "H*": 0.13}, "most_limiting_step": "CH* + O* → HCO*, in the dose and purge of H2O2. Its barrier on the bare face is 1.84 eV. Made ten times faster both ways, it raises the growth a few cycles later from 0.059 to 0.42, the most of 40 tried that pile up no residue. Over the last 20 of 200 more cycles the mean growth is 0.42 with that haste, and 0.059 without."}}, "optB88-vdW": {"outcomes": {"50 to 125 °C": "no growth of Rh, with solid C favoured", "150 °C": "self-limited growth, with solid C favoured", "175 to 650 °C": "self-limited growth"}, "°C": [100, 150, 200, 250, 300, 350, 400], "Rh in a cycle": [0, 0.45, 0.91, 0.87, 0.83, 0.86, 0.93], "Rh from the precursor alone, with no sink for its carbon": [0.005, 0, 0, 0, 0, 0, 0], "Rh from the precursor alone, if its residues can form solids, and its carbon graphite, with no barrier": [0.0052, 0.014, 0.28, 5.0, 55, 430, 2500], "C left in broken ligands by its first dose": [8.8, 9.8, 8.0, 7.5, 7.0, 6.2, 5.3], "at_125_°C_where_the_cycles_give_no_growth": {"left_on_each_nm2": {"O*": 8.2, "CH*": 4.0, "Rh(CH3C(O)CHC(CH2)O)(acac)*": 0.4, "C*": 0.11}, "most_limiting_step": "CH* + O* → HCO*, in the dose and purge of H2O2. Its barrier on the bare face is 1.69 eV. Made ten times faster both ways, it raises the growth a few cycles later from 0.12 to 0.22, the most of 37 tried that pile up no residue. Over the last 20 of 200 more cycles the mean growth is 0.22 with that haste, and 0.12 without."}}, "RPBE": {"outcomes": {"50 to 125 °C": "no growth of Rh", "150 to 300 °C": "no growth of Rh, with solid RhO2 favoured", "325 to 425 °C": "no growth of Rh", "450 to 650 °C": "etching"}, "°C": [100, 150, 200, 250, 300, 350, 400], "Rh in a cycle": [0, 0, 0, 0, 0, -0.022, -0.084], "Rh from the precursor alone, with no sink for its carbon": [0, 0, 0, 0, 0, 0, 0], "Rh from the precursor alone, if its residues can form solids, and its carbon graphite, with no barrier": [0, 0, 0, 0, 0, 0, 0], "C left in broken ligands by its first dose": [0, 0, 0, 0, 0, 0, 0], "at_400_°C_where_the_cycles_give_no_growth": {"left_on_each_nm2": {"O*": 7.9}}}, "rev-vdW-DF2, if every adsorbate crowds every other": {"50 to 125 °C": "no growth of Rh, with solid C favoured", "150 to 425 °C": "no growth of Rh, with solid RhO2 favoured", "450 to 650 °C": "no growth of Rh"}}, "one_simulated_cycle": {"about": "Cycle 3 of rev-vdW-DF2's simulation at 300 °C, on each nm². Only the largest amounts are given.", "doses": [{"dose": "Rh(acac)3", "gases_given_off_less_taken_up": {"H2(g)": 6.2, "CO2(g)": 4.6, "CO(g)": 1.2, "H2O(g)": 1.2, "Rh(acac)3(g)": -0.76}, "left_after_its_purge": {"C*": 3.5, "O*": 1.6, "CH*": 0.97, "C2*": 0.34, "CHC*": 0.23}}, {"dose": "H2O2", "gases_given_off_less_taken_up": {"H2O(g)": 78, "H2O2(g)": -78, "O2(g)": 30, "CO2(g)": 5.6, "H2(g)": 0.53}, "left_after_its_purge": {"O*": 8.6}}]}, "simulated_window_up_to_400_°C": {"rev-vdW-DF2": "200 to 400 °C", "r²SCAN+rVV10": "250 to 400 °C", "optB88-vdW": "175 to 400 °C", "RPBE": "none", "agreement": "The functionals disagree on whether there is one.", "rev-vdW-DF2, if every adsorbate crowds every other": "none", "rev-vdW-DF2, if the steps whose tops weren't found have no barrier": "200 to 400 °C", "what the precursor's own deposition leaves of each window if its carbon can also become graphite with no barrier": {"rev-vdW-DF2": "200 °C", "r²SCAN+rVV10": "none", "optB88-vdW": "175 °C"}, "caveat": "Within rev-vdW-DF2's window, a long dose of the precursor by itself favours solid C. It might go on decomposing on that solid, which the model can't show, so a real window may end far lower.", "solids_within_a_cycle": "At 300 °C rev-vdW-DF2 favours solid C after Rh(acac)3, by 0.92 eV an atom; and RhO2 after H2O2, by 0.09 eV an atom. The model keeps such atoms on top, for another dose to remove, so a real film may be less pure, or that solid.", "self-limited growth, without the window's other conditions": {"rev-vdW-DF2": "150 to 400 °C", "r²SCAN+rVV10": "200 to 400 °C", "optB88-vdW": "150 to 400 °C", "RPBE": "none"}}}